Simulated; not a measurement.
{"formula": "CaLaNi2Ge4", "space_group": "Amm2", "property": "orbital make-up of the electronic states", "method": {"name": "r²SCAN, with Löwdin's projections of the states", "program": "our DFT code", "known_error": "In our tests on 61 crystals, our DFT code and VASP agreed within 0.05 eV on a centre and 1 point on a share nine times in ten, but another choice of orbitals often changes a share by 10 to 60% of itself, and typically moves a centre by 0.1 eV, or by 0.3 for an early metal's d and 0.7 for a metal's p."}, "notes": ["Our DFT code projects the states on free atoms' orbitals, made orthogonal by Löwdin's method, and our own script averages over energy, so counts and shares are approximate.", "A shell's centre is the mean energy of the middle 80% of its filled states, over all its element's atoms, and its marks are the means around their 10% and 90% points. Its count includes its share of the bonds, so a formally empty shell has one too.", "Energies are from the Fermi level, and states are counted down to −12 eV, or −17 for La 5d, Ge 4s and Ge 4p. A shell may have gaps between its marks, so its centre is a mean and needn't be a level. Weight in a distant band can pull a mark far out, and the centre too.", "Densities of states are of both spins, and are converged to about 5%, except beside narrow peaks and in dips. Those at the Fermi level are averaged over about 0.1 eV, so beside a steep edge they take in its tail.", "The rest of the states lies in shells that aren't named, such as most elements' outer s, or in no orbital, as between the atoms. Most metals' empty p shells aren't projected on, so their neighbours' counts and shares take in part of that weight.", "The empty d shell of Ca is projected on for the shares, and not for the counts.", "The d shells of Ca and La are wide enough to take in part of the neighbours' states, so their weight in the filled states and at the Fermi level can be too high.", "The f shell of La is empty in the free atom, so its count is mixed in from other states, and its weight in the filled states and at the Fermi level depends much on the projection."], "structure": {"cell": {"a": 4.161, "b": 4.27, "c": 16.942}, "sites": [["Ca", "2a", 0, 0, 0], ["La", "2b", 0.5, 0, 0.2173], ["Ni", "2a", 0, 0, 0.7879], ["Ni", "2b", 0.5, 0, 0.4258], ["Ge", "2a", 0, 0, 0.3598], ["Ge", "2a", 0, 0, 0.6489], ["Ge", "2b", 0.5, 0, 0.5628], ["Ge", "2b", 0.5, 0, 0.8592]], "relaxed_in": "r²SCAN", "starting_structure": "a calculated one from the Open Quantum Materials Database"}, "values": {"filled_shells": {"La 5d": {"electrons_per_atom": 2.3, "centre_eV": -2.78, "lower_mark_eV": -8.7, "upper_mark_eV": -0.4}, "La 4f": {"electrons_per_atom": 0.2, "centre_eV": -1.83, "lower_mark_eV": -5.6, "upper_mark_eV": -0.2}, "Ni 3d": {"electrons_per_atom": 8.9, "centre_eV": -2.17, "lower_mark_eV": -3.5, "upper_mark_eV": -1.1}, "Ge 4s": {"electrons_per_atom": 1.4, "centre_eV": -8.79, "lower_mark_eV": -10.9, "upper_mark_eV": -4.2}, "Ge 4p": {"electrons_per_atom": 3.0, "centre_eV": -3.09, "lower_mark_eV": -7.1, "upper_mark_eV": -0.8}}, "states_at_the_fermi_level_per_eV_per_atom": 0.4, "mean_states_per_eV_per_atom_in_ranges_from_the_fermi_level": {"−1.5 to 0 eV": 0.63, "−0.3 to 0 eV": 0.45, "0 to 0.3 eV": 0.4, "0 to 1.5 eV": 0.34}, "shares_at_the_fermi_level_percent": {"Ge 4p": 33, "Ni 3d": 32, "La 5d": 15, "Ca 3d": 7, "Ge 4s": 6, "La 4f": 2, "the rest": 5}, "states_at_the_fermi_level_per_eV_per_atom_of_its_element": {"Ca 3d": 0.23, "La 5d": 0.47, "La 4f": 0.078, "Ni 3d": 0.51, "Ge 4s": 0.047, "Ge 4p": 0.27}}, "ground_state": {"method": "r²SCAN", "program": "our DFT code", "energy_above_hull_meV_per_atom": 5, "magnetic_order": "none"}, "notes_on_the_results": {"notes": ["Within 1.5 eV of the Fermi level the density of states, per eV and atom and averaged over about 0.1 eV, is highest (0.96) at the lower end of that range. Within 1.5 eV of the Fermi level it is lowest (0.26) at +1.10 eV."]}, "run_times": {"this_property": ["Our DFT code, r²SCAN single point with density of states, 2 runs (8 atoms, 9×9×9 k-mesh, 16×16×16 k-mesh for the density of states): 74 to 76 s each on 16 vCPUs (AMD EPYC).", "Of these, the runs added for the analysis of the shells (methods run: r²SCAN) used 20 vCPU-minutes.", "Of these, the runs added for the analysis of the Fermi level (methods run: r²SCAN) used 20 vCPU-minutes.", "A calculation may also rest on runs that weren't added for it."]}}